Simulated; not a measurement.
{"formula": "Tl3CeSb2Se6", "space_group": "C2/m", "property": "orbital make-up of the electronic states", "method": {"name": "r²SCAN+rVV10, with Löwdin's projections of the states", "program": "our DFT code", "known_error": "In our tests on 61 crystals, our DFT code and VASP agreed within 0.05 eV on a centre and 1 point on a share nine times in ten, but another choice of orbitals often changes a share by 10 to 60% of itself, and typically moves a centre by 0.1 eV, or by 0.3 for an early metal's d and 0.7 for a metal's p."}, "notes": ["Our DFT code projects the states on free atoms' orbitals, made orthogonal by Löwdin's method, and our own script averages over energy, so counts and shares are approximate.", "A shell's centre is the mean energy of the middle 80% of its filled states, over all its element's atoms, and its marks are the means around their 10% and 90% points. Its count includes its share of the bonds, so a formally empty shell has one too.", "Energies are from the valence-band top, and states are counted down to −12 eV, or −17 for Tl 6s, Tl 6p, Ce 5d, Sb 5s, Sb 5p and Se 4p. A shell may have gaps between its marks, so its centre is a mean and needn't be a level. Weight in a distant band can pull a mark far out, and the centre too.", "The shares of the highest filled and the lowest empty state are means over any states that are degenerate with them. Those within 0.3 eV can differ, since a flatter band nearby can outweigh that state.", "The rest of the states lies in shells that aren't named, such as most elements' outer s, or in no orbital, as between the atoms. Most metals' empty p shells aren't projected on, so their neighbours' counts and shares take in part of that weight.", "The d shell of Ce is wide enough to take in part of the neighbours' states, so its weight in the filled states can be too high.", "The remaining notes are on the crystal's structure and ground state.", "r²SCAN leaves the 4f electron of trivalent Ce at the Fermi level, which can make an insulator a metal. A partly filled 4f shell has several states in r²SCAN, and a calculation can end in one that is up to 0.1 eV per atom above the lowest.", "The ground state's two gaps alone don't show whether spin–orbit coupling has inverted the bands.", "Beside the open 4f shell of trivalent Ce, Eu or Yb, the gap in r²SCAN+rVV10 usually opens at the 4f levels, and was 4 to 8 times too narrow in our tests on five oxides.", "With spin–orbit coupling a gap in r²SCAN+rVV10 is usually too narrow, unless the bands are inverted, so it needn't be nearer the real one than the gap without.", "r²SCAN+rVV10 can choose the wrong magnetic order, or give one to a crystal that really has none."], "caution": "The crystal's structure or ground state is in some doubt; see the notes after the results.", "structure": {"cell": {"a": 7.329, "b": 12.662, "c": 7.928, "beta": 107.86}, "sites": [["Tl", "2a", 0, 0, 0], ["Tl", "4g", 0, 0.3366, 0], ["Ce", "2d", 0, 0.5, 0.5], ["Sb", "4h", 0, 0.1663, 0.5], ["Se", "4i", 0.2266, 0, 0.7087], ["Se", "8j", 0.2428, 0.3292, 0.714]], "relaxed_in": "r²SCAN+rVV10", "starting_structure": "a calculated one from the Alexandria database"}, "values": {"filled_shells": {"Tl 6s": {"electrons_per_atom": 1.9, "centre_eV": -5.34, "lower_mark_eV": -6.6, "upper_mark_eV": -1.6}, "Tl 6p": {"electrons_per_atom": 1.0, "centre_eV": null, "lower_mark_eV": null, "upper_mark_eV": -1.8}, "Ce 5d": {"electrons_per_atom": 1.8, "centre_eV": null, "lower_mark_eV": null, "upper_mark_eV": -1.2}, "Ce 4f": {"electrons_per_atom": 1.2, "centre_eV": -0.21, "lower_mark_eV": -2.0, "upper_mark_eV": 0.0}, "Sb 5s": {"electrons_per_atom": 1.9, "centre_eV": -8.83, "lower_mark_eV": -12.8, "upper_mark_eV": -1.4}, "Sb 5p": {"electrons_per_atom": 2.4, "centre_eV": null, "lower_mark_eV": null, "upper_mark_eV": -3.0}, "Se 4p": {"electrons_per_atom": 4.5, "centre_eV": -3.04, "lower_mark_eV": -5.8, "upper_mark_eV": -1.5}}, "shares_within_0.3_eV_of_the_valence_band_top_percent": {"Ce 4f": 99}, "shares_within_0.3_eV_of_the_conduction_band_bottom_percent": {"Tl 6p": 44, "Sb 5p": 24, "Se 4p": 8, "Ce 4f": 7, "Tl 6s": 1, "the rest": 14}, "shares_of_the_highest_filled_state_percent": {"Ce 4f": 99}, "shares_of_the_lowest_empty_state_percent": {"Tl 6p": 51, "Sb 5p": 27, "Se 4p": 4, "Ce 4f": 2, "the rest": 17}, "other_spins_edge_below_the_valence_band_top_eV": 0.71, "other_spins_edge_above_the_conduction_band_bottom_eV": 0.02, "top_and_bottom_have_opposite_spins": true}, "ground_state": {"method": "r²SCAN+rVV10", "program": "our DFT code", "energy_above_hull_meV_per_atom": 8, "magnetic_order": "ferromagnetic", "kind_of_order_is_decided_in_this_method": false}, "notes_on_the_results": {"notes": ["Part of Tl 6p lies far down, among the s bands, which pull its lower mark down to −13.5 eV, and can pull its centre too, which comes out at −5.01 eV, so neither is given as a value.", "Part of Ce 5d lies far down, among the s bands, which pull its lower mark down to −12.8 eV, and can pull its centre too, which comes out at −4.03 eV, so neither is given as a value.", "Part of Sb 5p lies far down, among the s bands, which pull its lower mark down to −11.0 eV, and can pull its centre too, which comes out at −4.75 eV, so neither is given as a value.", "These states are calculated without spin–orbit coupling, which would split Ce 4f, Sb 5p, Se 4p and Tl 6p, and could mix or swap the make-up of the band edges.", "The remaining notes are on the crystal's structure and ground state.", "The magnetic order is undecided, since the lowest states are too close to rank with confidence. The spins lie 7.3 Å or more apart and hardly couple, so they would be paramagnetic at all but the lowest temperatures."]}, "run_times": {"this_property": ["Our DFT code, r²SCAN+rVV10 single point with density of states (12 atoms, 100 k-points, 648-point k-mesh for the density of states, spin-polarised): 7.0 min on 16 vCPUs (Intel Xeon)."]}}